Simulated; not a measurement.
{"formula": "RbKMnSe2S", "space_group": "C2/m", "property": "refractive index and optical absorption", "method": {"name": "r²SCAN+rVV10 by independent particles, moved to HSE06's gap, without excitons, local fields, phonons or spin–orbit coupling", "program": "dft", "known_error": "We have no test on magnets, and in our tests on 54 other crystals with direct gaps over 1.2 eV, it missed the refractive index measured below the gap by 3% on average."}, "notes": ["HSE06 can hold up moments and open a false gap in a compound that is really a metal, as many with one d electron or a mixed valence are.", "The onsets share the error of HSE06's gap. In our tests on 44 magnetic insulators of 3d metals, HSE06 missed the measured gap, mostly an edge of absorption, by 0.7 eV on average, and was usually too wide.", "The remaining notes are on the crystal's structure and ground state.", "Without a U, the gap in r²SCAN+rVV10 of a compound with moments on an open d shell can be several times too narrow.", "r²SCAN+rVV10 can choose the wrong magnetic order, or give one to a crystal that really has none."], "caution": "Some of these results are doubtful; see the notes after them.", "values": {"refractive_index_at_long_wavelengths": 2.63, "electronic_permittivity": 6.93, "refractive_index_at_589_nm": 2.67, "refractive_index_at_589_nm_by_polarisation": {"at 18° from c": 2.69, "along b": 2.02, "at 49° from a": 3.36}, "birefringence_at_long_wavelengths": 0.591, "birefringence_at_589_nm": 1.339, "abbe_number": null, "onset_of_direct_absorption_at_1_per_μm_eV": 1.03, "onset_above_band_gap_eV": 0.19, "onset_of_direct_absorption_at_10_per_μm_eV": 1.06, "direct_absorption_at_589_nm_per_μm": 21, "efficiency_of_an_ideal_solar_cell_0.5_μm_thick_by_direct_absorption_percent": 23.7}, "structure": {"cell": {"a": 12.907, "b": 6.78, "c": 9.5, "beta": 121.18}, "sites": [["Rb", "4i", 0.1989, 0, 0.832], ["K", "4i", 0.4135, 0, 0.6442], ["Mn", "4i", 0.1059, 0, 0.1695], ["Se", "4i", 0.1156, 0, 0.4144], ["Se", "4i", 0.3054, 0, 0.2498], ["S", "4g", 0, 0.2432, 0]], "relaxed_in": "r²SCAN+rVV10", "starting_structure": "a calculated one from the Open Quantum Materials Database"}, "ground_state": {"method": "r²SCAN+rVV10", "program": "dft", "energy_above_hull_meV_per_atom": 117, "magnetic_order": "antiferromagnetic"}, "notes_on_the_results": {"notes": ["Every transition is moved up by 0.62 eV, which makes the least direct gap 1.03 eV, as in HSE06. The band gap in HSE06 is 0.84 eV, and without phonons nothing is absorbed between the two.", "The transition across r²SCAN+rVV10's least direct gap is weak: its Kane energy 2|p|²/m is 0.04 eV, as a mean over polarisations. That is summed over the 2 transitions within about 0.03 eV of the lowest. No transition at that point up to 3.0 eV higher has a mean Kane energy of 1 eV. But absorption is strong just above that gap, so the transition across the least direct gap doesn't describe the edge.", "Some polarisation reaches 1 per μm at 1.03 eV, and at 1.20 eV all of them do, a spread of 0.18 eV. The first polarisation lies nearly perpendicular to the ab plane and the last at 4° from a, 84° apart.", "Up to 8 eV, the mean ε₂, smoothed by 0.1 eV, has 6 peaks, of which the lowest in energy and the most prominent are 5.3 at 1.1 eV, 4.9 at 2.1 eV, 3.9 at 2.9 eV and 4.0 at 3.9 eV.", "Light of 589 nm lies above the direct gap, so the index there is the real part of a complex one, which we haven't tested and which can change fast with the wavelength. The mean index doesn't rise from 656 nm to 486, where it is 3.01 and 2.23, so it has no Abbe number.", "Sunlight (AM1.5G) offers 52.5 mA/cm² above the band gap of 0.84 eV, of which a film 500 nm thick on a mirror, with no reflection at its front, absorbs 46.6 by direct transitions. With only the radiative loss of a perfect absorber with that gap, a film's efficiency would be 23.7%. That is as uncertain as the absorption near the edge.", "The shift exceeds the gap that it corrects, so the strength of the absorption near the edge is uncertain. Where that absorption is strong, the index is uncertain too, even at long wavelengths. In a magnet one shift for all transitions is crude, and those within an ion's own shell, which colour many such crystals, are missing.", "The remaining notes are on the crystal's structure and ground state.", "The crystal's relaxation began in space group P-1 with 12 atoms in the primitive cell, and ended within 0.03 Å of the higher symmetry of space group C2/m."]}, "run_times": {"this_property": ["HSE06 single point with band energies, 2 runs (24 atoms, 12 k-points, bands at 10 k-points, spin-polarised): 96 to 97 s each on 32 vCPUs (Intel Xeon).", "PBEsol+U single point, 4 runs (24 atoms, 6 k-points, spin-polarised): 15 to 27 s each on 4 vCPUs (Intel Xeon), summing to 88 s.", "PBEsol+U search for the lowest filling of the orbitals (24 atoms, 6 k-points, spin-polarised, light settings): 24 s on 4 vCPUs (Intel Xeon).", "r²SCAN+rVV10 single point with independent-particle optics (24 atoms, 60 k-points, 30-point k-mesh for the optics, 287 bands, k·p interpolation between the k-points, spin-polarised): 2.5 min on 16 vCPUs (Intel Xeon).", "r²SCAN+rVV10 single point with independent-particle optics (24 atoms, 60 k-points, 1 k-point for the optics, 51 empty bands, spin-polarised): 2.2 min on 16 vCPUs (Intel Xeon).", "Together these used 3.1 vCPU-hours."]}}